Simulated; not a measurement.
{"formula": "K3In2Sb3", "space_group": "Cmcm", "property": "Mössbauer parameters", "of": {"nucleus": "121Sb"}, "method": {"name": "r²SCAN+rVV10", "program": "dft", "known_error": "In our tests its isomer shifts missed 16 measured ones by 0.5 mm/s on average, and its quadrupole couplings missed 83 measured ones of various elements, three of them Sb's, by 10% in the median."}, "notes": ["The parameters are for atoms at rest. Velocities are for the γ ray of 37.13 keV. The coupling is eQVzz, for the ground level's tabulated quadrupole moment Q of −543 mb (Stone, IAEA, INDC(NDS)-0833, 2021). A site's number counts its element's sites in the structure's order.", "The isomer shift is against InSb, from the density at the nucleus by a straight line that is fitted to the measured shifts of 16 sites. In our tests that line put InSb itself at +0.47 mm/s, and not at zero. How well it ranks similar crystals hasn't been tested.", "Spin–orbit coupling is left out, which can move the gradients at and beside In and Sb. In our tests it moved some heavy elements' by next to nothing, and Bi's in Bi₂Se₃ by over half."], "caution": "The crystal's structure or ground state is in some doubt; see the notes after the results.", "structure": {"cell": {"a": 4.718, "b": 14.277, "c": 16.282}, "sites": [["K", "4c", 0, 0.1609, 0.25], ["K", "8f", 0, 0.4431, 0.1109], ["In", "8f", 0, 0.2551, 0.5953], ["Sb", "4c", 0, 0.8467, 0.25], ["Sb", "8f", 0, 0.1331, 0.0491]], "relaxed_in": "r²SCAN+rVV10", "starting_structure": "a calculated one from the Alexandria database"}, "values": {"sites": {"Sb1": {"isomer_shift_mm_per_s": 0.21, "quadrupole_coupling_mm_per_s": 17.78, "Vzz_1e21_V_per_m2": -40.5, "asymmetry": 0.42, "Vzz_axis": "along a"}, "Sb2": {"isomer_shift_mm_per_s": -0.25, "quadrupole_coupling_mm_per_s": 5.39, "Vzz_1e21_V_per_m2": -12.3, "asymmetry": 0.31, "Vzz_axis": "at 38° to its shortest bond (to In)"}}, "mean_isomer_shift_mm_per_s": -0.1}, "ground_state": {"method": "r²SCAN+rVV10", "program": "dft", "energy_above_hull_meV_per_atom": 21, "magnetic_order": "none"}, "notes_on_the_results": {"notes": ["By Löwdin's projections, Sb1's valence shell holds 1.63 s and 4.09 p electrons, of which the p orbital along the axis of Vzz holds 1.68 electrons, and the two across it 1.20 each on average; Sb2's valence shell holds 1.63 s and 3.86 p electrons, of which the p orbital along the axis of Vzz holds 1.40 electrons, and the two across it 1.23 each on average. These counts move charge from anions to cations, so they compare only between sites with like neighbours, and to about 0.03 electron. In our tests such counts followed large changes of a gradient, but not always those of about 10%. In a few test crystals an s electron was worth about −19 mm/s of shift, and a p electron +1.", "The remaining notes are on the crystal's structure and ground state.", "The crystal lies 21 meV per atom above another structure of this formula, one built by analogy with a form of K₃In₂As₃, in space group Cmce.", "In r²SCAN+rVV10, a gap as narrow as this crystal's is often half the real one, or less."]}, "run_times": {"this_property": ["r²SCAN+rVV10 single point with electric field gradients (16 atoms, 80 k-points): 10 s on 16 vCPUs (AMD EPYC).", "r²SCAN+rVV10 single point (16 atoms, 80 k-points): 28 s on 16 vCPUs (Intel Xeon).", "Together these used 10 vCPU-minutes."]}}